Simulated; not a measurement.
{"formula": "CrSn2F6", "space_group": "P-1", "property": "electric field gradients and quadrupole couplings", "method": {"name": "r²SCAN+U+rVV10 (U = 1 eV on Cr)", "program": "dft", "known_error": "In our tests on 74 crystals, none a known magnet or with a U, 83 quadrupole couplings lay typically 10% from the measured ones, but small ones can be far off, and in four salts with nearly degenerate d orbitals Fe's Mössbauer splittings were mostly 1.6 to 3 times too large."}, "notes": ["The gradients are for atoms at rest. Vzz is the tensor's principal value of largest size. A coupling is the size of eQVzz/h, for the isotope's tabulated quadrupole moment Q (Stone, IAEA, INDC(NDS)-0833, 2021). A site's number counts its element's sites in the structure's order.", "Spin–orbit coupling is left out, which can move the gradients at and beside Sn. In our tests it moved some heavy elements' by next to nothing, and Bi's in Bi₂Se₃ by over half.", "The gradients are those of the magnetic state, whose order, uneven filling of the orbitals or slight distortion can give a site a gradient or an asymmetry that the structure's symmetry forbids. Where it makes a site's atoms differ, the largest is given. An NQR line leaves out the hyperfine field of that order, which would split it.", "The remaining notes are on the crystal's structure and ground state.", "In our tests on five chlorides and bromides, the gap in r²SCAN with a U was up to 1.5 eV too narrow. We have tested no fluoride, whose gap may be several eV too narrow.", "r²SCAN+U+rVV10 can choose the wrong magnetic order, or give one to a crystal that really has none."], "caution": "Some of these results are doubtful; see the notes after them.", "structure": {"cell": {"a": 4.71, "b": 5.232, "c": 6.031, "alpha": 70.01, "beta": 84.27, "gamma": 91.94}, "sites": [["Cr", "1a", 0, 0, 0], ["Sn", "2i", 0.334, 0.3601, 0.3089], ["F", "2i", -0.0705, 0.3056, 0.7147], ["F", "2i", -0.0539, 0.2236, 0.2103], ["F", "2i", 0.5567, 0.721, 0.0278]], "relaxed_in": "r²SCAN+U+rVV10 (U = 1 eV on Cr)", "starting_structure": "a calculated one from the Alexandria database"}, "values": {"sites": {"Cr": {"Vzz_1e21_V_per_m2": -3.19, "asymmetry": 0.31, "Vzz_axis": "at 85° to its shortest bond (to F)", "isotope": "53Cr", "quadrupole_coupling_size_MHz": 11.6, "highest_NQR_line_MHz": 5.87}, "Sn": {"Vzz_1e21_V_per_m2": -16.6, "asymmetry": 0.09}, "F1": {"Vzz_1e21_V_per_m2": 7.81, "asymmetry": 0.58}, "F2": {"Vzz_1e21_V_per_m2": 6.98, "asymmetry": 0.73}, "F3": {"Vzz_1e21_V_per_m2": 6.13, "asymmetry": 0.91}}}, "ground_state": {"method": "r²SCAN+U+rVV10", "program": "dft", "energy_above_hull_meV_per_atom": 73, "magnetic_order": "antiferromagnetic", "kind_of_order_is_decided_in_this_method": false}, "notes_on_the_results": {"notes": ["By Löwdin's projections, Cr's d orbitals hold 4.39 electrons, and dxy + dx²−y² − (dxz + dyz)/2 − dz² is −0.64, with z along the axis of Vzz. These counts move charge from anions to cations, so they compare only between sites with like neighbours, and to about 0.03 electron. A positive imbalance makes Vzz more positive, but uneven p orbitals, which aren't counted, often outweigh it.", "Where the asymmetry is near 1, Vzz's sign and axis say little.", "The remaining notes are on the crystal's structure and ground state.", "The crystal's relaxation moved far from the starting structure.", "The magnetic order is undecided, since the lowest states are too close to rank with confidence.", "The gap depends on the order: in r²SCAN+U+rVV10 and on the same k-points, another state, with a net moment of 4.0 μB per formula unit, has a gap that is 0.10 eV narrower.", "The electrons with a U may settle in several states, and this is the lowest that a search found in this cell."]}, "run_times": {"this_property": ["r²SCAN+U+rVV10 single point with electric field gradients (18 atoms, 144 k-points, spin-polarised): 31 s on 16 vCPUs (AMD EPYC).", "r²SCAN+U+rVV10 single point (18 atoms, 144 k-points, spin-polarised): 34 s on 16 vCPUs (AMD EPYC).", "Together these used 17 vCPU-minutes."]}}